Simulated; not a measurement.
{"formula": "SrAl2Se4", "space_group": "Cccm", "property": "point defect", "of": {"defect": "interstitial H"}, "method": {"name": "r²SCAN+rVV10 supercell at one k-point, searched from several starting structures in PBEsol, corrected for its size, and set against HSE06's band edges", "program": "VASP 6.6.1, with our DFT code for the band edges and the permittivity, and pydefect 0.10.1 for the correction", "known_error": "Hydrogen's levels were 0.07 eV from measured ones on average in eight semiconductors, though in wide gaps it came out deep where a shallow state is also seen; formation energies were 0.5 eV off for Schottky and Frenkel pairs, nearly all in halides, and a like calculation of neutral oxygen vacancies was 0.8 eV off."}, "notes": ["Charges from +1 to −1 were calculated, in a supercell of 56 atoms whose images lie 12.4 Å apart. There, at one mean-value k-point, away from Γ, VASP relaxed eleven defect structures with PBEsol, and then, with r²SCAN+rVV10, the best at each charge that the defect held. A relaxation stops, often at its first step in the second functional, once it is predicted to gain under 4 meV more in the first or 8 meV in the second, and that gain is counted. One that runs out of steps may have up to 50 meV left. The size correction (after Kumagai and Oba) uses a static permittivity of 7.9 to 9.6 by axis.", "H₂ is taken as no richer than at 1000 K and 1 bar, and all else is at 0 K.", "Only its likeliest places were calculated, so a lower one may have been missed. Only the nearest neighbours are listed, so longer bonds may be left out. HSE06 often makes so wide a gap too narrow, by a few tenths of an eV or, in the widest, by over 2 eV, so levels may lie further from one edge or both than is given, and one just inside the true gap may be missed. The edges' error also passes into the formation energies of charged states, and of those with a shallow or localised carrier.", "The remaining notes are on the crystal's structure and ground state.", "The gap in r²SCAN+rVV10 is typically 20 to 30% too narrow, by our tests."], "values": {"host_band_gap_eV": 4.1, "stable_charges": [1, -1], "transition_levels": [{"charges": "+1/-1", "above_valence_band_eV": 2.03, "below_conduction_band_eV": 2.07}], "formation_energy_with_fermi_level_at_valence_band_top_eV": {"+1": 0.38, "-1": 4.43}, "formation_energy_with_fermi_level_in_mid_gap_eV": 2.38, "growth_for_these_energies": {"favours_the_defect": "most", "chemical_potentials_from_elements_at_0_K_eV": {"H": -0.71}, "in_equilibrium_with": ["H₂ gas at 1000 K and 1 bar"]}}, "structure": {"cell": {"a": 6.204, "b": 10.927, "c": 10.959}, "sites": [["Sr", "4a", 0, 0, 0.25], ["Al", "8l", 0.001, 0.2591, 0], ["Se", "8k", 0.25, 0.25, 0.1672], ["Se", "8l", 0.2365, 0.9167, 0]], "relaxed_in": "r²SCAN+rVV10", "starting_structure": "a calculated one from the Materials Project"}, "ground_state": {"method": "r²SCAN+rVV10", "program": "our DFT code", "energy_above_hull_meV_per_atom": 0, "magnetic_order": "none"}, "notes_on_the_results": {"notes": ["Aligned by the mean electrostatic potential, HSE06's valence-band top lies 0.32 eV below r²SCAN+rVV10's, and its conduction-band bottom 0.16 eV above r²SCAN+rVV10's, whose gap is 3.62 eV with the supercell's settings. Unless it is said below, a deep level stays put while those edges move, so its depth changes by that edge's shift.", "The level (+1/−1) takes more than one electron at once (negative U), and there the charge 0 lies 0.17 eV higher with its hole self-trapped (and its self-interaction taken out).", "At a charge of +1, it has 1 Se at 1.49 Å. At a charge of −1, it has 1 Al at 1.64 Å.", "The following capture's numbers are only for information, and aren't settled, since one of its two states is never stable. At a charge of 0 the defect can capture an electron from the conduction-band bottom, which frees 2.24 eV. The atoms then move, by 6.9 amu^½ Å in mass-weighted distance, and give 1.07 eV to phonons, so the emission peaks at 1.17 eV. Of that relaxation, 0.16 eV is the correction for the cell's size, mostly for the ions' polarisation beyond it. The motion and its forces are only those within the cell. By the forces that set off that motion, the phonons' mean energy is 62 meV, and so the Huang–Rhys factor is 17. That makes the band 0.61 eV wide at half its height in the cold, and 0.66 eV at 300 K. The two states' parabolas cross 0.32 eV up, which is the classical barrier to capture without light. Any error in HSE06's gap passes into these energies. This capture is at the level (0/−1), 1.86 eV above the valence-band top and 2.24 eV below the conduction-band bottom. That isn't among the levels above, since the state at a charge of 0 misses being stable by 0.17 eV where it comes nearest. In that state the hole traps itself. 42% of its orbital is on one Se, with 26% on one H and 11% on another Se, up to 4.6 Å away. The first Se's 2 bonds to Al, of 2.36 to 2.53 Å, lengthen by 0.04 Å, and its 2 bonds to Sr, of 3.07 to 3.23 Å, lengthen by between 0.11 and 0.15 Å. At one H, the angle between its two bonds opens from 130° to 146°.", "With the Fermi level at the valence-band top, the formation energy is 2.58 eV at a charge of 0. By these runs that charge is never stable."]}, "run_times": {"this_property": ["Our DFT code, r²SCAN single point, 2 runs (14 atoms): 10 s (32 k-points) and 17 s (108 k-points) on 4 vCPUs (AMD EPYC).", "Our DFT code, r²SCAN single point with band energies (14 atoms, 32 k-points, bands at 57 k-points): 11 s on 16 vCPUs (AMD EPYC).", "Our DFT code, r²SCAN single point with band energies (14 atoms, 32 k-points, bands at 26 k-points): 15 s on 4 vCPUs (AMD EPYC).", "Our DFT code, HSE06 single point with band energies (14 atoms, 18 k-points, bands at 5 k-points): 47 s on 16 vCPUs (AMD EPYC).", "Our DFT code, r²SCAN single point with band energies (14 atoms, 75 k-points, bands at 4 k-points): 9 s on 4 vCPUs (AMD EPYC).", "Our DFT code, r²SCAN DFPT Γ-point phonons, permittivity and Born charges with their ground state (14 atoms, 32 k-points, further k-points of its own for the field's response): 22 s on 16 vCPUs (AMD EPYC).", "pydefect, finite-size charge corrections, 18 runs: 2 to 3 s each on 4 vCPUs (AMD EPYC), summing to 42 s.", "Its runs, timed or not, include those on the perfect crystal, and any on an element, but not those behind its hull of competing phases."]}}